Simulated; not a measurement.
{"formula": "PdGaAl", "space_group": "I4mm", "property": "electric field gradients and quadrupole couplings", "method": {"name": "r²SCAN", "program": "our DFT code", "known_error": "In our tests on 74 crystals, 83 quadrupole couplings of various elements lay typically 10% from the measured ones, and within 25% four times in five, though small ones can be far off."}, "notes": ["The gradients are for atoms at rest. Vzz is the tensor's principal value of largest size. A coupling is the size of eQVzz/h, for the isotope's tabulated quadrupole moment Q (Stone, IAEA, INDC(NDS)-0833, 2021).", "The gradient at Pd is what is left of large parts that cancel. In our repeats of gradients over 0.3 × 10²¹ V/m² that passed our other checks, our DFT code's and VASP's sizes differed by over a quarter at 3 of 36 sites of Pd and 12 of 55 of Pt."], "caution": "Some of these results are doubtful; see the notes after them.", "values": {"sites": {"Pd": {"Vzz_1e21_V_per_m2": -4.67, "asymmetry": 0.0, "isotope": "105Pd", "quadrupole_coupling_size_MHz": 74.5, "highest_NQR_line_MHz": 22.3}, "Ga": {"Vzz_1e21_V_per_m2": -5.39, "asymmetry": 0.0, "isotope": "69Ga", "quadrupole_coupling_size_MHz": 22.3, "highest_NQR_line_MHz": 11.1}, "Al": {"Vzz_1e21_V_per_m2": -1.59, "asymmetry": 0.0, "Vzz_axis": "along c (along its bonds to Ga and Pd)", "isotope": "27Al", "quadrupole_coupling_size_MHz": 5.63, "highest_NQR_line_MHz": 1.69}}}, "structure": {"cell": {"a": 3.344, "c": 8.035}, "sites": [["Pd", "2a", 0, 0, 0], ["Ga", "2a", 0, 0, 0.3334], ["Al", "2a", 0, 0, 0.6586]], "relaxed_in": "r²SCAN", "starting_structure": "a calculated one from the Alexandria database"}, "ground_state": {"method": "r²SCAN", "program": "our DFT code", "energy_above_hull_meV_per_atom": 115, "magnetic_order": "none"}, "notes_on_the_results": {"notes": ["By Löwdin's projections, Al's p orbital along the axis of Vzz holds 0.77 electrons, and the two across it 0.66 each on average. These counts move charge from anions to cations, so they compare only between sites with like neighbours, and to about 0.03 electron. In our tests an imbalance of under 0.2 electron followed the gradient poorly.", "At Pd and Ga, a coarser mesh of k-points may change the gradient by up to a quarter, or by 0.04 × 10²¹ V/m² where it is small."]}, "run_times": {"this_property": ["Our DFT code, r²SCAN single point with electric field gradients (3 atoms, 23,328 k-points): 33 s on 16 vCPUs (Intel Xeon).", "Our DFT code, r²SCAN single point with electric field gradients (3 atoms, 9,000 k-points): 33 s on 4 vCPUs (Intel Xeon).", "Our DFT code, r²SCAN single point (3 atoms, 4,800 k-points): 51 s on 4 vCPUs (Intel Xeon).", "Together these used 14 vCPU-minutes."]}}